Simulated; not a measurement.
{"formula": "NiTi2(PO4)3", "space_group": "R-3c", "property": "effective masses", "method": {"name": "r²SCAN+U without spin–orbit coupling or phonons, as the bare bands' conductivity masses, averaged over each edge's carriers at 300 K", "program": "The DFT code and BoltzTraP2 26.3.1"}, "notes": ["A carrier's mass is the harmonic mean over directions.", "The distance to the next band is the least at one k-point, among the states within 0.1 eV of the edge.", "A density-of-states mass is that of one band with both spins which would hold as many carriers.", "The moments are held in their order, which a real crystal may have lost at 300 K. Another order, even of nearly the same energy, can halve or double a heavy mass.", "These masses can depend strongly on the U, and with the same U two codes differed by a quarter in one of our tests. Real carriers in such a crystal may hop as small polarons, which are left out.", "Coordinates of k are in the reciprocal axes of the conventional cell.", "The remaining notes are on the crystal's structure and ground state.", "In our tests on oxides, the gap in r²SCAN with a U missed measured ones by 0.5 eV on average, and was about as often too wide as too narrow.", "r²SCAN+U can choose the wrong magnetic order, or give one to a crystal that really has none."], "caution": "Some of these results are doubtful; see the notes after them.", "values": {"electron_mass_mₑ": 24, "electron_masses_by_direction_mₑ": {"in the ab plane": 46, "along c": 12}, "electron_density_of_states_mass_mₑ": 13, "effective_density_of_conduction_states_at_300_K_per_cm3": 1.1e+21, "conduction_bottom_at": "near k = (0, 0, 0.98)", "distance_to_the_next_conduction_band_of_its_spin_eV": 0.0, "distance_to_the_conduction_bottom_of_the_other_spin_eV": 0.67, "hole_mass_mₑ": 8.5, "hole_masses_by_direction_mₑ": {"in the ab plane": 10, "along c": 6.4}, "hole_density_of_states_mass_mₑ": 6.2, "effective_density_of_valence_states_at_300_K_per_cm3": 3.9e+20, "valence_top_at": "near k = (0, 0, 0.98)", "distance_to_the_next_valence_band_of_its_spin_eV": 0.0, "distance_to_the_valence_top_of_the_other_spin_eV": 2.77}, "structure": {"cell": {"a": 8.594, "c": 20.403}, "sites": [["Ni", "6b", 0, 0, 0], ["Ti", "12c", 0, 0, 0.1436], ["P", "18e", 0.2965, 0, 0.25], ["O", "36f", 0.0092, 0.1993, 0.311], ["O", "36f", 0.0158, 0.1819, 0.9254]], "relaxed_in": "r²SCAN+U (U = 2.4 eV on Ni and 1.4 eV on Ti)", "starting_structure": "a calculated one from the Materials Project"}, "ground_state": {"method": "r²SCAN+U", "program": "dft", "energy_above_hull_meV_per_atom": 28, "magnetic_order": "ferromagnetic", "kind_of_order_is_decided_in_this_method": false}, "notes_on_the_results": {"notes": ["The gap of these bands, 0.27 eV, is well under HSE06's, 0.48, but HSE06 can overstate the gaps of such compounds, so either may be the nearer.", "The real crystal may be a metal, without these band edges.", "The remaining notes are on the crystal's structure and ground state.", "The lowest calculated mixture of competing phases rests on the fitted energy of Ni, with which that metal's compounds are usually off by 0.1 eV for each of its atoms, and seldom by over 0.3. Alloys and other metal-rich compounds of Ni are left out in r²SCAN+U, and one of them might lower the mixture.", "The magnetic order is undecided, since the lowest states are too close to rank with confidence."], "on_the_method": {"known_error": "We have no test on magnets or on bands as narrow as its electrons' and holes', whose masses depend strongly on the functional and the U, and whose real carriers often hop as small polarons."}}, "run_times": {"this_property": ["r²SCAN+U single point with band energies, 7 runs (36 atoms, 108 k-points, spin-polarised): from 19 s (bands at 2 k-points) to 2.2 min (bands at 320 k-points) on 16 vCPUs (AMD EPYC), summing to 7.7 min.", "BoltzTraP2, band interpolation and Boltzmann transport (36 atoms, 4 bands, 254 irreducible k-points): 5 s on 4 vCPUs (AMD EPYC).", "Together these used 2.0 vCPU-hours."]}}